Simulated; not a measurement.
{"formula": "CaLaPd4", "space_group": "F-43m", "property": "relaxed structure and formation energy", "method": {"name": "r²SCAN", "program": "dft", "known_error": "On alloys and other crystals with few anions or none in our tests, it missed measured formation enthalpies by 0.05 eV per atom and volumes by 1.5% on average. Its competing phases and elements may have used any of our builds. Put on one zero, their energies agreed within 0.13 meV per atom in nine of ten, but about one magnetic run in fifty ended in another state."}, "notes": ["A learned potential took the relaxation's first steps, and DFT finished it. No distortion of lower symmetry was looked for, except any that an order of spins or orbitals brings, so the crystal may be unstable against one.", "The hull is built from a list of measured and predicted phases of these elements, in the same method. Most of those were relaxed by a learned potential and then loosely by DFT, which in a few left the potential's cell as it was.", "In our tests the cohesive energies of 22 transition metals missed by 0.4 eV per atom on average, and a compound carries its elements' errors in proportion.", "The states at the Fermi level are averaged over about 0.1 eV.", "The formation energy is relative to fcc Ca, double hcp La and fcc Pd (ferromagnetic in r²SCAN, unlike the real metal; the moments lower that metal by about 10 meV per Pd atom).", "Our list of phases has no other structure of this formula, so none was compared."], "values": {"formation_energy_eV_per_atom": -0.782, "energy_above_hull_meV_per_atom": 6, "cohesive_energy_eV_per_atom": 4.52, "band_gap_eV": 0.0, "states_at_fermi_level_per_eV_per_atom": 0.66, "unenhanced_sommerfeld_coefficient_mJ_per_K2_per_mol_of_atoms": 1.55, "density_g_per_cm3": 8.61, "volume_Å3_per_atom": 19.43, "magnetic_order": "none", "dimensions_of_bonding": 3, "is_polar": false, "nearest_neighbours_Å": {"Pd–Pd": 2.73, "Ca–Pd": 3.21, "La–Pd": 3.22}, "neighbours": {"Ca": "12 Pd at 3.21 Å and 4 La at 3.36 Å", "La": "12 Pd at 3.22 Å and 4 Ca at 3.36 Å", "Pd": "6 Pd (3 at 2.73 and 3 at 2.75 Å), 3 Ca at 3.21 Å and 3 La at 3.22 Å [icosahedron]"}, "lowest_mixture_of_other_formulas": [{"formula": "CaPd2", "space_group": "Fd-3m", "share_of_atoms": 0.5, "formation_energy_eV_per_atom": -0.716, "structure_is_from": "the Materials Project"}, {"formula": "La3Pd5", "space_group": "Fdd2", "share_of_atoms": 0.333, "formation_energy_eV_per_atom": -0.879, "structure_is_by_analogy": true}, {"formula": "LaPd3", "space_group": "Pm-3m", "share_of_atoms": 0.167, "formation_energy_eV_per_atom": -0.82, "structure_is_from": "the Materials Project"}], "energy_above_that_mixture_meV_per_atom": 6}, "structure": {"cell": {"a": 7.755}, "sites": [["Ca", "4a", 0, 0, 0], ["La", "4c", 0.25, 0.25, 0.25], ["Pd", "16e", 0.6254, 0.6254, 0.6254]], "relaxed_in": "r²SCAN", "before_relaxation": {"source": "a calculated one from the Open Quantum Materials Database", "space_group": "F-43m", "cell": {"a": 7.786}, "sites": [["Ca", "4a", 0, 0, 0], ["La", "4c", 0.25, 0.25, 0.25], ["Pd", "16e", 0.6253, 0.6253, 0.6253]]}}, "notes_on_the_results": {"notes": ["The relaxed crystal is itself among the listed phases, one from OQMD.", "No lower state came from starting with parallel spins."]}, "run_times": {"relaxation_and_ground_state": ["The learned potential PET-MAD, first guess at the structure, which DFT may not use (6 atoms): 13 s on 4 vCPUs (AMD EPYC).", "r²SCAN single point, 5 runs (6 atoms): from 6 s (7×7×7 k-mesh, light settings) to 10 s (7×7×7 k-mesh, spin-polarised, light settings) on 4 vCPUs (AMD EPYC), summing to 43 s.", "r²SCAN relaxation (6 atoms, 7×7×7 k-mesh, 5 steps): 8 s on 4 vCPUs (AMD EPYC).", "r²SCAN single point with band energies (6 atoms, 7×7×7 k-mesh, bands at 72 k-points): 15 s on 4 vCPUs (AMD EPYC).", "Together these used 5.3 vCPU-minutes."]}}